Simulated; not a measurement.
{"material": "amorphous SiO₂/largely crystalline HfO₂ with an oxide layer of 75% Zr and 25% Ti", "family": "dipole layers between amorphous silica and largely crystalline hafnia", "design": {"dopant": "Zr", "codopant": "Ti", "share": 25}, "added_cations_1e14_per_cm2": {"Ti": 1.81, "Zr": 5.44}, "method": "Learned potentials made this structure. NEP89 quenched the two films, and PET-MAD relaxed them, and then, with every mass set to 25 u, melted the middle of the stack at 5000 K, held it at 3200 K for 4.5 ps, cooled it to 1400 K in 9 ps and then to 100 K, and relaxed it. r²SCAN at 500 eV (PAW, Γ point, dipole correction) then relaxed it for up to 12 steps, towards 0.12 eV/Å. Atoms tagged 0 stayed where the potentials put them, and those tagged 2 moved as one body. The undoped stacks' and crystalline oxides' values were calculated beforehand in the DFT code, with the same PAW files. A threshold shift is the vacuum step of a blank, which is the same stack with a layer of HfO₂, less this stack's.", "check_against_measurements": "This method missed its check: for six elements, differences between mean shifts were 0.32 V off, where 0.25 was allowed and predicting no change gives 0.44. That supports a large change's direction, and not its size. The other quantities are unchecked. Measured with Ti alone, in other stacks: about +0.25 V for 1 nm of its oxide (Maeng et al., Applied Physics Letters 96, 082905, 2010). No measured shift was compared for Zr.", "limits": "There is no silicon channel, gate metal or fixed charge, and the layer was put at the interface by hand. The potentials have no explicit long-range electrostatics. PET-MAD's energies favour large dipoles more than r²SCAN's do, so it probably exaggerates differences between layers. The slab's free faces can set its gap. The melt's height is fixed by an assumed volume for each oxide, which the added thickness mostly repeats.", "note": "This is one small glass. Its step scatters from glass to glass by 0.6 to 1.2 V, depending on the layer, so only the mean of many is a prediction. A state's shares are as the DFT code divides it among the atoms, and another division would give other shares.", "zero_of_the_shifts": "The blank only adds HfO₂ to HfO₂, which should shift nothing, yet its vacuum step lies 0.26 ± 0.05 V from that of the stack with no layer, for an unknown cause. So the zero of these shifts is unsure by about that much, and those from the blank were mostly more negative than the measured ones. This layer's mean shift is negative from the blank and positive from the stack with no layer, so the calculation doesn't show which way it moves a threshold.", "threshold_shift_of_all_cells_V": {"mean": -0.047, "standard_error": 0.061, "cells": 127, "mean_from_the_stack_with_no_layer": 0.218}, "r2SCAN": {"vacuum_step_hafnia_less_silica_eV": -1.261, "slab_gap_eV": 3.482, "highest_filled_state_shares": {"Si": 0.0, "O": 0.95, "Hf": 0.03, "Zr": 0.02, "Ti": 0.0}, "lowest_empty_state_shares": {"Si": 0.0, "O": 0.23, "Hf": 0.05, "Zr": 0.02, "Ti": 0.69}, "threshold_shift_V": -0.132, "largest_force_left_eV_per_angstrom": 0.224, "dopants": {"Ti": {"effective_coordination_number": 4.18, "oxygen_bond_angstrom": 1.852, "share_of_its_oxygens_on_Si": 0.22, "share_of_its_oxygens_on_Hf": 0.44}, "Zr": {"effective_coordination_number": 4.66, "oxygen_bond_angstrom": 2.043, "share_of_its_oxygens_on_Si": 0.14, "share_of_its_oxygens_on_Hf": 0.52}}, "Si_O_Si_bridges": 45, "oxygens_on_one_Si": 6, "O_O_bonds": 0}, "structure_from_the_learned_potentials": {"cell_angstrom": [10.5, 10.5, 29.0], "elements": "Si O O O O O O O O O Si Si O Si O O O O O Si O O Si Si Si O O Si O O O O O Si Si Si Si O O O Si O Si O O Si O Si O O O O O O O Si Si O O Si O Si Si O O Si O O O O O Si Hf Hf O Hf Hf O O O Hf O Hf O O O O O O O O O O O Hf Hf O O O O O O O O O O O Hf O O O Hf O Hf Hf O Hf O O Hf O Hf Hf O O Hf O O Hf O O Hf Hf O Hf O O O Hf O Hf O O Hf O Zr Ti Zr O O O O O O Ti Zr O Zr O O O O O O O O Zr Zr", "tags": "010010000000111110100001100110100011110101010110101010110010011000011110111212122212222222211122112221121221121212111212122211122111212111121221111111111111111111111111", "positions_angstrom": [[1.001, 0.464, 6.237], [0.862, 9.419, 10.003], [0.733, 9.462, 5.61], [10.414, 1.648, 5.896], [2.798, 9.023, 11.865], [9.079, 9.995, 8.574], [3.467, 5.588, 7.449], [7.79, 6.24, 5.249], [2.524, 7.428, 5.624], [0.857, 7.606, 7.562], [3.625, 1.691, 6.701], [9.263, 5.832, 5.832], [8.344, 1.178, 12.334], [4.329, 9.56, 11.859], [5.927, 2.037, 12.332], [7.298, 6.514, 11.601], [6.32, 1.402, 14.903], [1.061, 4.887, 7.799], [0.697, 0.103, 12.334], [0.24, 6.236, 8.192], [2.949, 3.075, 7.188], [9.174, 3.035, 7.929], [0.988, 7.881, 5.96], [8.195, 5.183, 11.328], [3.455, 2.943, 10.621], [4.939, 6.402, 5.301], [7.831, 2.153, 5.871], [0.766, 1.589, 11.494], [0.309, 6.384, 9.81], [4.55, 7.909, 7.381], [4.69, 2.183, 9.883], [6.599, 3.22, 7.929], [0.977, 0.293, 7.843], [2.572, 4.368, 8.062], [7.415, 2.348, 11.754], [0.044, 0.012, 9.122], [0.47, 6.372, 11.434], [7.436, 8.94, 10.415], [10.41, 6.859, 5.239], [5.404, 8.324, 12.068], [3.802, 6.824, 6.416], [7.602, 2.344, 10.13], [9.294, 2.764, 6.305], [8.172, 4.79, 9.732], [5.089, 1.95, 6.033], [6.464, 7.742, 10.963], [2.82, 4.046, 9.606], [7.906, 3.385, 8.906], [2.312, 1.851, 11.044], [3.947, 0.714, 7.934], [4.553, 0.037, 13.135], [9.305, 6.053, 7.456], [10.438, 1.315, 10.104], [6.349, 5.993, 7.411], [1.793, 5.706, 12.079], [5.261, 1.412, 13.681], [7.565, 9.588, 8.905], [6.233, 4.165, 5.474], [0.167, 2.608, 12.552], [6.339, 5.727, 5.804], [6.504, 0.295, 8.679], [4.978, 0.72, 9.2], [1.218, 9.219, 11.569], [2.498, 0.951, 5.789], [7.126, 8.416, 7.886], [6.422, 2.822, 6.342], [9.533, 4.225, 5.58], [9.672, 5.529, 11.966], [5.631, 7.175, 9.693], [3.86, 3.787, 11.927], [4.612, 10.159, 10.377], [5.906, 7.376, 8.116], [1.807, 2.805, 19.6], [8.795, 2.949, 19.644], [4.795, 6.554, 17.058], [8.828, 7.041, 23.332], [7.119, 5.753, 17.457], [1.824, 8.296, 21.748], [3.658, 6.919, 19.554], [1.828, 0.321, 21.942], [3.577, 9.708, 22.231], [5.327, 8.296, 21.75], [5.618, 2.925, 16.095], [0.08, 5.892, 23.755], [3.577, 3.085, 23.703], [8.827, 5.569, 21.946], [0.077, 8.331, 23.704], [5.326, 3.045, 21.746], [7.073, 3.084, 23.702], [7.077, 8.334, 23.707], [3.578, 0.645, 23.756], [9.015, 6.888, 17.69], [3.683, 1.656, 19.449], [0.709, 1.923, 15.094], [3.578, 4.456, 22.231], [0.077, 9.706, 22.234], [8.826, 2.718, 14.654], [7.124, 4.12, 20.233], [0.078, 3.083, 23.7], [7.076, 0.644, 23.761], [1.828, 3.046, 21.746], [8.619, 4.423, 18.193], [1.774, 4.279, 18.223], [3.578, 5.894, 23.758], [0.073, 6.932, 19.7], [8.826, 8.296, 21.75], [5.329, 0.32, 21.942], [0.006, 0.315, 18.338], [7.068, 7.402, 15.906], [5.326, 5.57, 21.943], [6.672, 4.545, 15.914], [7.077, 9.706, 22.236], [2.136, 9.406, 18.118], [1.829, 7.041, 23.33], [5.486, 3.017, 19.648], [0.015, 4.215, 20.018], [7.095, 0.359, 18.547], [8.826, 0.32, 21.947], [5.272, 9.745, 18.247], [5.328, 1.791, 23.33], [7.096, 9.422, 20.118], [8.827, 1.792, 23.331], [5.327, 7.041, 23.332], [7.076, 5.895, 23.756], [3.612, 4.154, 20.036], [5.272, 8.237, 19.664], [10.458, 4.749, 16.218], [0.078, 0.644, 23.757], [1.828, 1.793, 23.329], [2.058, 4.058, 14.417], [0.036, 9.455, 19.908], [1.867, 8.024, 19.617], [7.076, 4.457, 22.231], [1.766, 6.816, 17.722], [0.078, 4.457, 22.23], [5.545, 4.578, 18.352], [7.084, 1.626, 20.046], [8.824, 1.451, 18.107], [8.781, 8.015, 19.512], [1.83, 5.571, 21.94], [10.48, 5.388, 18.18], [3.573, 8.335, 23.701], [8.826, 3.046, 21.748], [3.596, 5.277, 18.208], [5.974, 1.953, 17.816], [10.441, 3.831, 14.541], [3.559, 0.222, 18.279], [8.967, 8.45, 16.022], [7.708, 3.907, 12.18], [6.889, 7.046, 19.175], [4.147, 2.38, 14.438], [1.63, 1.555, 17.857], [8.648, 9.886, 14.735], [4.308, 5.89, 13.996], [3.061, 4.868, 13.154], [5.024, 7.225, 15.269], [0.082, 7.512, 15.328], [9.454, 1.023, 13.964], [0.192, 9.728, 16.578], [3.54, 9.427, 20.144], [8.559, 9.41, 17.998], [3.774, 3.693, 16.702], [3.676, 0.763, 16.561], [0.106, 1.711, 19.893], [3.394, 8.343, 15.344], [0.414, 7.896, 12.021], [2.518, 2.296, 15.894], [1.639, 8.282, 16.288]]}, "structure_after_r2SCAN": {"cell_angstrom": [10.5, 10.5, 29.0], "elements": "Si O O O O O O O O O Si Si O Si O O O O O Si O O Si Si Si O O Si O O O O O Si Si Si Si O O O Si O Si O O Si O Si O O O O O O O Si Si O O Si O Si Si O O Si O O O O O Si Hf Hf O Hf Hf O O O Hf O Hf O O O O O O O O O O O Hf Hf O O O O O O O O O O O Hf O O O Hf O Hf Hf O Hf O O Hf O Hf Hf O O Hf O O Hf O O Hf Hf O Hf O O O Hf O Hf O O Hf O Zr Ti Zr O O O O O O Ti Zr O Zr O O O O O O O O Zr Zr", "tags": "010010000000111110100001100110100011110101010110101010110010011000011110111212122212222222211122112221121221121212111212122211122111212111121221111111111111111111111111", "positions_angstrom": [[1.001, 0.464, 6.237], [0.866, 9.407, 9.956], [0.733, 9.462, 5.61], [10.414, 1.648, 5.896], [2.768, 9.0, 11.828], [9.079, 9.995, 8.574], [3.467, 5.588, 7.449], [7.79, 6.24, 5.249], [2.524, 7.428, 5.624], [0.857, 7.606, 7.562], [3.625, 1.691, 6.701], [9.263, 5.832, 5.832], [8.616, 1.159, 12.251], [4.308, 9.499, 11.787], [6.104, 1.864, 12.159], [7.278, 6.47, 11.628], [6.41, 1.328, 14.736], [1.061, 4.887, 7.799], [0.717, 0.173, 12.252], [0.24, 6.236, 8.192], [2.949, 3.075, 7.188], [9.174, 3.035, 7.929], [0.988, 7.881, 5.96], [8.203, 5.155, 11.341], [3.494, 2.89, 10.552], [4.939, 6.402, 5.301], [7.831, 2.153, 5.871], [0.812, 1.646, 11.357], [0.239, 6.416, 9.797], [4.55, 7.909, 7.381], [4.748, 2.152, 9.845], [6.599, 3.22, 7.929], [0.977, 0.293, 7.843], [2.572, 4.368, 8.062], [7.604, 2.263, 11.703], [0.041, 0.002, 9.095], [0.442, 6.433, 11.409], [7.427, 8.914, 10.413], [10.41, 6.859, 5.239], [5.374, 8.252, 12.052], [3.802, 6.824, 6.416], [7.716, 2.299, 10.086], [9.294, 2.764, 6.305], [8.138, 4.789, 9.745], [5.089, 1.95, 6.033], [6.47, 7.702, 10.956], [2.811, 4.007, 9.59], [7.906, 3.385, 8.906], [2.399, 1.752, 10.964], [3.947, 0.714, 7.934], [4.574, -0.003, 13.018], [9.305, 6.053, 7.456], [10.468, 1.328, 10.007], [6.349, 5.993, 7.411], [1.807, 5.8, 11.959], [5.382, 1.322, 13.501], [7.565, 9.588, 8.905], [6.233, 4.165, 5.474], [0.284, 2.924, 12.107], [6.339, 5.727, 5.804], [6.504, 0.295, 8.679], [4.982, 0.686, 9.183], [1.199, 9.259, 11.522], [2.498, 0.951, 5.789], [7.126, 8.416, 7.886], [6.422, 2.822, 6.342], [9.533, 4.225, 5.58], [9.67, 5.569, 11.985], [5.64, 7.137, 9.688], [3.952, 3.756, 11.817], [4.598, 10.067, 10.301], [5.906, 7.376, 8.116], [1.799, 2.77, 19.017], [8.834, 2.823, 19.077], [4.971, 6.597, 16.749], [8.876, 6.886, 22.759], [7.211, 5.667, 16.951], [1.872, 8.14, 21.174], [3.673, 6.79, 19.098], [1.875, 0.165, 21.369], [3.624, 9.552, 21.658], [5.374, 8.14, 21.176], [5.653, 2.981, 15.748], [0.128, 5.736, 23.182], [3.624, 2.929, 23.129], [8.875, 5.413, 21.373], [0.125, 8.176, 23.131], [5.373, 2.89, 21.173], [7.12, 2.928, 23.129], [7.124, 8.178, 23.134], [3.626, 0.489, 23.183], [9.071, 6.812, 17.175], [3.625, 1.524, 18.882], [0.824, 1.848, 14.49], [3.625, 4.301, 21.658], [0.125, 9.551, 21.661], [8.947, 2.558, 14.573], [7.155, 3.971, 19.65], [0.125, 2.928, 23.127], [7.124, 0.489, 23.188], [1.875, 2.891, 21.173], [8.686, 4.316, 17.642], [1.838, 4.394, 17.778], [3.625, 5.738, 23.185], [0.134, 6.807, 19.171], [8.874, 8.14, 21.176], [5.376, 0.165, 21.369], [0.061, 0.258, 17.793], [7.172, 7.298, 15.449], [5.374, 5.415, 21.37], [6.718, 4.565, 15.362], [7.124, 9.551, 21.663], [1.992, 9.501, 17.647], [1.876, 6.885, 22.756], [5.524, 2.854, 19.104], [0.049, 4.063, 19.449], [7.145, 0.226, 17.99], [8.874, 0.164, 21.374], [5.352, 9.55, 17.657], [5.375, 1.636, 22.756], [7.14, 9.287, 19.537], [8.874, 1.636, 22.758], [5.374, 6.886, 22.759], [7.123, 5.739, 23.183], [3.706, 4.015, 19.468], [5.335, 8.027, 19.065], [10.496, 4.822, 15.666], [0.125, 0.488, 23.183], [1.876, 1.638, 22.756], [2.078, 4.01, 14.13], [0.053, 9.327, 19.38], [1.877, 7.942, 19.04], [7.123, 4.302, 21.658], [1.846, 6.949, 17.152], [0.126, 4.302, 21.657], [5.644, 4.357, 17.715], [7.131, 1.472, 19.497], [8.83, 1.359, 17.548], [8.861, 7.913, 19.003], [1.877, 5.416, 21.366], [10.515, 5.321, 17.603], [3.621, 8.179, 23.128], [8.874, 2.89, 21.174], [3.696, 5.207, 17.719], [5.858, 1.731, 17.356], [10.408, 3.754, 14.04], [3.692, 0.05, 17.806], [9.022, 8.335, 15.548], [7.834, 3.831, 12.189], [6.988, 6.88, 18.717], [4.286, 2.363, 14.159], [1.449, 1.75, 17.238], [8.38, 9.692, 14.338], [4.375, 5.792, 13.798], [3.076, 4.872, 12.944], [5.154, 7.214, 14.872], [0.24, 7.585, 14.854], [9.52, 0.79, 14.0], [0.163, 9.953, 15.82], [3.613, 9.302, 19.524], [8.69, 9.319, 17.467], [3.759, 3.615, 16.305], [3.464, 0.52, 16.079], [0.15, 1.563, 19.365], [3.543, 8.336, 14.901], [0.356, 7.961, 11.979], [2.517, 2.22, 15.444], [1.755, 8.452, 15.74]]}, "run_times": ["melt and quench of 2 cells with the learned potential PET-MAD, 64 runs (168 atoms): 2,771 to 4,837 s each on 4 vCPUs (AMD EPYC, Intel Xeon).", "r²SCAN relaxation, 128 runs (168 atoms): 106 to 725 s each on 16 vCPUs (AMD EPYC, Intel Xeon).", "HSE06 single point, 4 runs (168 atoms): 511 to 561 s each on 16 vCPUs (AMD EPYC)."]}